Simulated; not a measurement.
{"conductor": "Mo (bcc)", "boundary": "Σ73 (11 -3 4)[11-2] symmetric tilt boundary", "disorientation_deg": 48.9, "series": ["The resistance of grain boundaries in Mo (bcc): symmetric tilt about [11-2]", "The resistance of the Σ73 (11 -3 4)[11-2] symmetric tilt boundary in cubic conductors"], "method": "Landauer transmission at zero bias between two semi-infinite perfect crystals, from plane-wave PAW DFT in our DFT code, in r²SCAN, PBEsol and LAK (the meta-GGA of Lebeda, Aschebrock and Kümmel), all on one structure. The junction's potential comes from a slab of 188 atoms, with about 15 Å or more of each crystal, k-points that span 38 Å or more, a Gaussian smearing of 0.1 eV and no search for lower electronic states. The program then solved that slab again with Fermi–Dirac occupations at 300 K, on k-points that it chose for an error of 1% in the resistance (110 inequivalent ones in r²SCAN, where the table of runs counts the first run's). Each crystal's potential comes from a bulk run of its own. The plane waves fade out smoothly around 450 eV in r²SCAN, 300 eV in PBEsol and 570 eV in LAK. The conductance per area, G, is averaged over the electrons' energies at 300 K, with the atoms at rest, and is summed over 510 inequivalent k-points in r²SCAN, which the program refined. With G₁ and G₂ the perfect crystals' ballistic conductances, the specific resistance is 1/G − (1/G₁ + 1/G₂)/2, a formula that takes the arriving electrons' directions to be randomised. 1 fΩ m² is 10⁻¹⁵ Ω m².", "structure_found_by": "The clean boundary is flat, ordered and at 0 K. 794 trials on interatomic potentials, ranked by the learned potential PET-MAD, proposed its forms. r²SCAN relaxed the best in a periodic bicrystal, whose boundaries are about 13 Å apart, and this is the lowest that ended soundly, or the simplest that ties with it. It was then set between two perfect crystals at r²SCAN's lattice, which were held at the offset of that bicrystal's grains, and r²SCAN relaxed the 19 Å between them again, in a slab with about 7 Å or more of each.", "tests": "On 15 ordered grain boundaries in 11 conductors, 25 Å of each crystal in the slab changed the resistance by at most 0.5%. Relaxing a region about 10 Å thicker around each of those boundaries changed its resistance by at most 2%. As a second code, SIESTA with TBtrans repeated 200 of our smaller ordered boundaries in PBEsol, on the same structures and by the same formula. Of those, 95 had a guest, and 183 were drawn at random. It gave no result on 2 more. Our DFT code's whole resistance differed from SIESTA's by a median 1.3%, and by at most 20%.", "lab_check": "This method missed its lab check. As a share of what measured polycrystals show for each boundary crossed, which is itself uncertain by up to twofold, the median resistance of clean coincidence boundaries was about 90% in Al, 20% in Cu and 20% in Ni. Against less certain measurements it was about 50% in Au and 80% in Mo. Aluminium's coherent twin resisted 9 times as much as in its one measurement, in each of two programs. Earlier studies by this method missed too, as real boundaries in bulk metals resisted more than the calculated ones.", "doubts": ["Some of these results are doubtful; see the notes after them."], "results": {"r²SCAN": {"specific_resistance_fOhm_m2": 1.01, "conductance_per_fOhm_m2": 0.5452, "perfect_crystal's_ballistic_conductance_per_fOhm_m2": 1.22, "percent_of_channels_reflected": 55.3, "program's_estimate_of_the_k_sum's_error_in_the_conductance_percent": 0.8}, "PBEsol": {"specific_resistance_fOhm_m2": 0.97, "conductance_per_fOhm_m2": 0.5669, "perfect_crystal's_ballistic_conductance_per_fOhm_m2": 1.26, "percent_of_channels_reflected": 55.0, "program's_estimate_of_the_k_sum's_error_in_the_conductance_percent": 0.8}, "LAK": {"specific_resistance_fOhm_m2": 1.07, "conductance_per_fOhm_m2": 0.5195, "perfect_crystal's_ballistic_conductance_per_fOhm_m2": 1.18, "percent_of_channels_reflected": 55.8, "program's_estimate_of_the_k_sum's_error_in_the_conductance_percent": 0.8}}, "range_across_methods_as_percent_of_their_mean": 10.2, "resistivity_that_one_such_boundary_across_a_line_every_10_nm_would_add_uOhm_cm": {"r²SCAN": 10.1, "PBEsol": 9.7, "LAK": 10.7}, "copper_calculated_likewise": {"boundary": "Σ5 (210)[001] symmetric tilt boundary", "specific_resistance_fOhm_m2": {"r²SCAN": 0.142, "PBEsol": 0.14, "LAK": 0.146}, "this_boundary's_over_that": {"r²SCAN": 7.1, "PBEsol": 6.9, "LAK": 7.3}}, "the_boundary": {"about": "In r²SCAN, for the clean boundary in the periodic bicrystal. A bond joins atoms within 3.8 Å. An atom is disturbed if its neighbours lie, as a root mean square, over a tenth of the shortest bond from their places in either grain.", "lattice_constants_A": [3.151, 3.151, 3.151], "energy_J_m2": 2.168, "excess_volume_A3_per_A2": 0.26, "repeat's_area_A2": 60.0, "the_boundary's_plane_is": "a glide plane", "disturbed_atoms_per_nm2": 36.7, "net_bonds_missing_per_nm2": 13.3, "shortest_distances_A": {"bicrystal": {"Mo–Mo": 2.52}, "bulk": {"Mo–Mo": 2.73}}}, "its_electrons": {"method": "r²SCAN", "percent_reflected_at_0.15_eV_below_the_Fermi_level_at_it_and_0.15_eV_above": [55, 55, 56], "least_and_most_Bader_charge_e": {"between_the_crystals": {"Mo": [-0.11, 0.16]}, "in_the_lower_crystal": {"Mo": 0.01}}}, "structure": {"repeat_in_the_plane_A": [[7.7178, 0.0, 0.0], [2.5726, 7.7712, 0.0]], "lower_crystal": {"fills_the_heights_below_A": 3.261, "vectors_A": [[7.7178, 0.0, 0.0], [2.5726, 7.7712, 0.0], [-3.8589, -3.513, 0.2608]], "atoms_A": [["Mo", 9.647, 7.585, 6.26]]}, "atoms_between_A": [["Mo", 8.362, 7.374, 3.384], ["Mo", 4.501, 3.862, 3.644], ["Mo", 0.644, 0.347, 3.909], ["Mo", 7.077, 4.606, 4.165], ["Mo", 3.221, 1.093, 4.431], ["Mo", 1.93, 5.352, 4.691], ["Mo", 5.79, 1.839, 4.957], ["Mo", 4.507, 6.096, 5.218], ["Mo", 8.366, 2.583, 5.482], ["Mo", 7.08, 6.841, 5.744], ["Mo", 3.209, 3.324, 5.996], ["Mo", 9.646, 7.586, 6.261], ["Mo", 5.786, 4.068, 6.514], ["Mo", 1.927, 0.559, 6.793], ["Mo", 8.361, 4.82, 7.041], ["Mo", 4.499, 1.293, 7.3], ["Mo", 3.193, 5.561, 7.539], ["Mo", 7.079, 2.04, 7.832], ["Mo", 5.798, 6.31, 8.086], ["Mo", 1.943, 2.806, 8.37], ["Mo", 8.347, 7.043, 8.643], ["Mo", 4.48, 3.516, 8.818], ["Mo", 0.634, 0.06, 9.114], ["Mo", 7.083, 4.291, 9.357], ["Mo", 3.23, 0.767, 9.678], ["Mo", 1.913, 5.042, 9.931], ["Mo", 5.738, 1.446, 10.129], ["Mo", 4.505, 5.799, 10.269], ["Mo", 8.398, 2.356, 10.713], ["Mo", 7.085, 6.405, 11.249], ["Mo", 3.196, 3.077, 11.307], ["Mo", 9.626, 7.193, 11.472], ["Mo", 5.759, 3.67, 11.519], ["Mo", 1.97, 0.391, 11.907], ["Mo", 4.462, 0.981, 12.642], ["Mo", 4.437, 5.589, 12.778], ["Mo", 7.01, 1.703, 12.783], ["Mo", 1.889, 4.866, 12.919], ["Mo", 7.115, 4.277, 13.654], ["Mo", 3.186, 7.555, 14.042], ["Mo", 4.481, 3.308, 14.089], ["Mo", 8.341, 6.963, 14.254], ["Mo", 1.94, 2.52, 14.312], ["Mo", 5.826, 6.242, 14.848], ["Mo", 7.078, 1.913, 15.292], ["Mo", 3.165, 5.331, 15.432], ["Mo", 4.485, 1.156, 15.63], ["Mo", 8.376, 4.652, 15.883], ["Mo", 1.937, 0.405, 16.204], ["Mo", 5.779, 3.946, 16.447], ["Mo", 9.626, 7.402, 16.743], ["Mo", 3.202, 3.157, 16.918], ["Mo", 7.088, 6.691, 17.191], ["Mo", 8.371, 2.425, 17.475], ["Mo", 4.506, 5.925, 17.729], ["Mo", 5.766, 1.676, 18.022], ["Mo", 1.927, 5.178, 18.261], ["Mo", 3.216, 0.934, 18.52], ["Mo", 7.073, 4.445, 18.768], ["Mo", 0.641, 0.183, 19.047], ["Mo", 4.501, 3.7, 19.3], ["Mo", 8.355, 7.209, 19.565], ["Mo", 1.934, 2.955, 19.817], ["Mo", 5.793, 6.469, 20.079], ["Mo", 7.08, 2.21, 20.343], ["Mo", 3.217, 5.725, 20.604], ["Mo", 4.503, 1.466, 20.87], ["Mo", 8.366, 4.979, 21.13], ["Mo", 1.932, 0.721, 21.396], ["Mo", 5.789, 4.233, 21.652], ["Mo", 9.646, 7.747, 21.917], ["Mo", 3.217, 3.488, 22.177]], "upper_crystal": {"fills_the_heights_above_A": 22.3, "vectors_A": [[-7.7178, 0.0, 0.0], [-2.5726, -7.7712, 0.0], [3.8589, 3.513, 0.2608]], "atoms_A": [["Mo", 0.643, 0.186, 19.04]]}}, "notes_on_the_results": {"doubts": ["In the transmission's longer slab r²SCAN leaves a force of 0.11 eV/Å on a relaxed atom."]}, "run_times": ["r²SCAN relaxation between two leads, in our DFT code (126 atoms): 16 s on one H200.", "r²SCAN transmission in our DFT code (188 atoms): 595 s on one H200.", "PBEsol transmission in our DFT code (188 atoms): 457 s on one H200.", "LAK transmission in our DFT code (188 atoms): 2,699 s on one H200."]}